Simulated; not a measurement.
{"series": "Ions by the loss of Cl from MCl3(NCO), in the gas", "what_changes": "the central atom, M", "about": "These values are gathered from the members' own records, and the series may have further members that aren't given here. A pair of members is compared in the methods that have both. The methods disagree on it if two put it in opposite orders, each by more than any stated margin, and it's otherwise too close to tell if one is within that margin. Signs are counted likewise. A percentage is null where the mean size is within the margin. Agreement between methods doesn't show that they're right.", "quantities": [{"quantity": "the threshold at 0 K of dissociative attachment, with the electron on what is lost, in eV", "methods_and_checks": ["A threshold is the least energy that an electron has to bring for the parts at rest, with no barrier or resonance calculated, and a negative one means that the step gives out energy. Single points in PySCF, in a triple-zeta basis with diffuse functions (quadruple zeta for CCSD(T)), on ωB97X-D3(BJ) structures, with a shared spin–orbit shift and, unless the value is vertical, zero-point energy. A member may never have been made. Each ion has the lowest form that any start reached. Other isomers weren't searched for, and may lie lower. Thresholds of attachment aren't checked against measurements."], "members": [{"member": "e⁻ + TiCl3(NCO) → TiCl2(NCO) + Cl⁻", "note": "ωB97M-V is 0.39 eV from CCSD(T) for this value, so the main value is unsure. CCSD(T) is unsure, since its triples move it by 0.62 eV for this value.", "ωB97M-V": 0.09, "PBE0-D3(BJ)": 0.34, "r²SCAN-D4": 0.65, "B2GP-PLYP-D3(BJ)": 0.55, "CCSD(T)": 0.49}, {"member": "e⁻ + ZrCl3(NCO) → ZrCl2(NCO) + Cl⁻", "ωB97M-V": 1.33, "PBE0-D3(BJ)": 1.4, "r²SCAN-D4": 1.42, "B2GP-PLYP-D3(BJ)": 1.48, "CCSD(T)": 1.42}, {"member": "e⁻ + HfCl3(NCO) → HfCl2(NCO) + Cl⁻", "ωB97M-V": 1.69, "PBE0-D3(BJ)": 1.71, "r²SCAN-D4": 1.71, "B2GP-PLYP-D3(BJ)": 1.8, "CCSD(T)": 1.72}, {"member": "e⁻ + VCl3(NCO) → VCl2(NCO) + Cl⁻", "note": "ωB97M-V is 0.46 eV from CCSD(T) for this value, so the main value is unsure. CCSD(T) is unsure, since its triples move it by 0.80 eV for this value. Its own record has more doubts.", "ωB97M-V": -0.7, "PBE0-D3(BJ)": -0.44, "r²SCAN-D4": -0.06, "B2GP-PLYP-D3(BJ)": -0.07, "CCSD(T)": -0.24}, {"member": "e⁻ + SiCl3(NCO) → SiCl2(NCO) + Cl⁻", "ωB97M-V": 1.25, "PBE0-D3(BJ)": 1.11, "r²SCAN-D4": 1.04, "B2GP-PLYP-D3(BJ)": 1.17, "CCSD(T)": 1.25}, {"member": "e⁻ + GeCl3(NCO) → GeCl2(NCO) + Cl⁻", "ωB97M-V": 0.26, "PBE0-D3(BJ)": 0.26, "r²SCAN-D4": 0.18, "B2GP-PLYP-D3(BJ)": 0.33, "CCSD(T)": 0.39}, {"member": "e⁻ + SnCl3(NCO) → SnCl2(NCO) + Cl⁻", "ωB97M-V": 0.01, "PBE0-D3(BJ)": -0.01, "r²SCAN-D4": -0.09, "B2GP-PLYP-D3(BJ)": 0.02, "CCSD(T)": 0.11}], "agreement": {"margin": 0.05, "all methods": {"on_each_member's_sign": {"agree": 6, "disagree": 1}, "on_each_pair's_order": {"agree": 19, "disagree": 1, "too_close_to_tell": 1}}, "PBE0-D3(BJ) against ωB97M-V": {"on_each_member's_sign": {"agree": 6, "disagree": 0, "too_close_to_tell": 1}, "on_each_pair's_order": {"agree": 20, "disagree": 1}, "mean_difference": 0.0629, "mean_absolute_difference_as_percent_of_the_mean_size": 14.3, "mean_absolute_difference_in_changes_between_members_as_percent_of_their_mean_size": 16.5}, "r²SCAN-D4 against ωB97M-V": {"on_each_member's_sign": {"agree": 6, "disagree": 0, "too_close_to_tell": 1}, "on_each_pair's_order": {"agree": 19, "disagree": 1, "too_close_to_tell": 1}, "mean_difference": 0.131, "mean_absolute_difference_as_percent_of_the_mean_size": 31.9, "mean_absolute_difference_in_changes_between_members_as_percent_of_their_mean_size": 36.8}, "B2GP-PLYP-D3(BJ) against ωB97M-V": {"on_each_member's_sign": {"agree": 6, "disagree": 0, "too_close_to_tell": 1}, "on_each_pair's_order": {"agree": 20, "disagree": 1}, "mean_difference": 0.193, "mean_absolute_difference_as_percent_of_the_mean_size": 28.3, "mean_absolute_difference_in_changes_between_members_as_percent_of_their_mean_size": 28.4}, "CCSD(T) against ωB97M-V": {"on_each_member's_sign": {"agree": 6, "disagree": 0, "too_close_to_tell": 1}, "on_each_pair's_order": {"agree": 20, "disagree": 1}, "mean_difference": 0.173, "mean_absolute_difference_as_percent_of_the_mean_size": 22.7, "mean_absolute_difference_in_changes_between_members_as_percent_of_their_mean_size": 19.7}}}, {"quantity": "the threshold at 0 K of dissociative ionisation, in eV", "methods_and_checks": ["A threshold is the least energy that an electron has to bring for the parts at rest, with no barrier or resonance calculated, and a negative one means that the step gives out energy. Single points in PySCF, in a triple-zeta basis with diffuse functions (quadruple zeta for CCSD(T)), on ωB97X-D3(BJ) structures, with a shared spin–orbit shift and, unless the value is vertical, zero-point energy. A member may never have been made. Each ion has the lowest form that any start reached. Other isomers weren't searched for, and may lie lower. The check that follows covers only the members that are marked as within it. On 16 measured thresholds of dissociative ionisation (of halomethanes, three hydrides and three carbonyls), ωB97M-V is off by a mean of 0.25 eV (2.1%), which passes the limit of 3% that was set beforehand, as do its trends."], "members": [{"member": "e⁻ + TiCl3(NCO) → TiCl2(NCO)⁺ + Cl + 2 e⁻", "ωB97M-V": 12.56, "PBE0-D3(BJ)": 12.55, "r²SCAN-D4": 12.6, "B2GP-PLYP-D3(BJ)": 12.54, "CCSD(T)": 12.59}, {"member": "e⁻ + ZrCl3(NCO) → ZrCl2(NCO)⁺ + Cl + 2 e⁻", "ωB97M-V": 12.56, "PBE0-D3(BJ)": 12.5, "r²SCAN-D4": 12.53, "B2GP-PLYP-D3(BJ)": 12.58, "CCSD(T)": 12.58}, {"member": "e⁻ + HfCl3(NCO) → HfCl2(NCO)⁺ + Cl + 2 e⁻", "ωB97M-V": 12.83, "PBE0-D3(BJ)": 12.76, "r²SCAN-D4": 12.84, "B2GP-PLYP-D3(BJ)": 12.84, "CCSD(T)": 12.82}, {"member": "e⁻ + VCl3(NCO) → VCl2(NCO)⁺ + Cl + 2 e⁻", "ωB97M-V": 12.09, "PBE0-D3(BJ)": 12.07, "r²SCAN-D4": 12.08, "B2GP-PLYP-D3(BJ)": 11.97, "CCSD(T)": 12.01}, {"member": "e⁻ + SiCl3(NCO) → SiCl2(NCO)⁺ + Cl + 2 e⁻", "ωB97M-V": 12.34, "PBE0-D3(BJ)": 12.36, "r²SCAN-D4": 12.37, "B2GP-PLYP-D3(BJ)": 12.29, "CCSD(T)": 12.39}, {"member": "e⁻ + GeCl3(NCO) → GeCl2(NCO)⁺ + Cl + 2 e⁻", "ωB97M-V": 12.18, "PBE0-D3(BJ)": 12.16, "r²SCAN-D4": 12.2, "B2GP-PLYP-D3(BJ)": 12.14, "CCSD(T)": 12.2}, {"member": "e⁻ + SnCl3(NCO) → SnCl2(NCO)⁺ + Cl + 2 e⁻", "ωB97M-V": 12.21, "PBE0-D3(BJ)": 12.15, "r²SCAN-D4": 12.21, "B2GP-PLYP-D3(BJ)": 12.15, "CCSD(T)": 12.22}], "agreement": {"margin": 0.05, "all methods": {"on_each_member's_sign": {"agree": 7, "disagree": 0}, "on_each_pair's_order": {"agree": 19, "disagree": 0, "too_close_to_tell": 2}}, "PBE0-D3(BJ) against ωB97M-V": {"on_each_member's_sign": {"agree": 7, "disagree": 0}, "on_each_pair's_order": {"agree": 19, "disagree": 0, "too_close_to_tell": 2}, "mean_difference": -0.0314, "mean_absolute_difference_as_percent_of_the_mean_size": 0.3, "mean_absolute_difference_in_changes_between_members_as_percent_of_their_mean_size": 12.3}, "r²SCAN-D4 against ωB97M-V": {"on_each_member's_sign": {"agree": 7, "disagree": 0}, "on_each_pair's_order": {"agree": 19, "disagree": 0, "too_close_to_tell": 2}, "mean_difference": 0.00857, "mean_absolute_difference_as_percent_of_the_mean_size": 0.2, "mean_absolute_difference_in_changes_between_members_as_percent_of_their_mean_size": 9.3}, "B2GP-PLYP-D3(BJ) against ωB97M-V": {"on_each_member's_sign": {"agree": 7, "disagree": 0}, "on_each_pair's_order": {"agree": 19, "disagree": 0, "too_close_to_tell": 2}, "mean_difference": -0.0371, "mean_absolute_difference_as_percent_of_the_mean_size": 0.4, "mean_absolute_difference_in_changes_between_members_as_percent_of_their_mean_size": 17.7}, "CCSD(T) against ωB97M-V": {"on_each_member's_sign": {"agree": 7, "disagree": 0}, "on_each_pair's_order": {"agree": 19, "disagree": 0, "too_close_to_tell": 2}, "mean_difference": 0.00571, "mean_absolute_difference_as_percent_of_the_mean_size": 0.3, "mean_absolute_difference_in_changes_between_members_as_percent_of_their_mean_size": 14.4}}}, {"quantity": "the threshold at 0 K of dissociative attachment, with the electron on what remains, in eV", "methods_and_checks": ["A threshold is the least energy that an electron has to bring for the parts at rest, with no barrier or resonance calculated, and a negative one means that the step gives out energy. Single points in PySCF, in a triple-zeta basis with diffuse functions (quadruple zeta for CCSD(T)), on ωB97X-D3(BJ) structures, with a shared spin–orbit shift and, unless the value is vertical, zero-point energy. A member may never have been made. Each ion has the lowest form that any start reached. Other isomers weren't searched for, and may lie lower. Thresholds of attachment aren't checked against measurements."], "members": [{"member": "e⁻ + TiCl3(NCO) → TiCl2(NCO)⁻ + Cl", "note": "ωB97M-V is 0.50 eV from CCSD(T) for this value, so the main value is unsure. CCSD(T) is unsure, since its triples move it by 0.98 eV for this value.", "ωB97M-V": 1.48, "PBE0-D3(BJ)": 1.81, "r²SCAN-D4": 2.36, "B2GP-PLYP-D3(BJ)": 2.01, "CCSD(T)": 1.98}, {"member": "e⁻ + ZrCl3(NCO) → ZrCl2(NCO)⁻ + Cl", "note": "The methods disagree on the spin of ZrCl2(NCO)⁻: the triplet is lower in PBE0-D3(BJ), by up to 0.04 eV. The relaxed ZrCl2(NCO)⁻ is taken as the singlet in every method. In ωB97M-V, ZrCl2(NCO)⁻ is a mixture of spins (⟨S²⟩ is 0.27, against 0.00 for a pure singlet), and no energy is corrected for that.", "ωB97M-V": 3.46, "PBE0-D3(BJ)": 3.58, "r²SCAN-D4": 3.65, "B2GP-PLYP-D3(BJ)": 3.64, "CCSD(T)": 3.48}, {"member": "e⁻ + HfCl3(NCO) → HfCl2(NCO)⁻ + Cl", "ωB97M-V": 3.91, "PBE0-D3(BJ)": 4.0, "r²SCAN-D4": 4.16, "B2GP-PLYP-D3(BJ)": 3.94, "CCSD(T)": 3.75}, {"member": "e⁻ + VCl3(NCO) → VCl2(NCO)⁻ + Cl", "note": "ωB97M-V is 0.50 eV from CCSD(T) for this value, so the main value is unsure. CCSD(T) is unsure, since its triples move it by 1.26 eV for this value.", "ωB97M-V": -0.21, "PBE0-D3(BJ)": 0.17, "r²SCAN-D4": 0.85, "B2GP-PLYP-D3(BJ)": 0.37, "CCSD(T)": 0.29}, {"member": "e⁻ + SiCl3(NCO) → SiCl2(NCO)⁻ + Cl", "ωB97M-V": 1.83, "PBE0-D3(BJ)": 1.86, "r²SCAN-D4": 1.95, "B2GP-PLYP-D3(BJ)": 1.84, "CCSD(T)": 1.84}, {"member": "e⁻ + GeCl3(NCO) → GeCl2(NCO)⁻ + Cl", "ωB97M-V": -0.07, "PBE0-D3(BJ)": 0.01, "r²SCAN-D4": 0.01, "B2GP-PLYP-D3(BJ)": -0.03, "CCSD(T)": 0.0}, {"member": "e⁻ + SnCl3(NCO) → SnCl2(NCO)⁻ + Cl", "ωB97M-V": -0.6, "PBE0-D3(BJ)": -0.57, "r²SCAN-D4": -0.57, "B2GP-PLYP-D3(BJ)": -0.71, "CCSD(T)": -0.62}], "agreement": {"margin": 0.05, "all methods": {"on_each_member's_sign": {"agree": 5, "disagree": 1, "too_close_to_tell": 1}, "on_each_pair's_order": {"agree": 19, "disagree": 2}}, "PBE0-D3(BJ) against ωB97M-V": {"on_each_member's_sign": {"agree": 5, "disagree": 1, "too_close_to_tell": 1}, "on_each_pair's_order": {"agree": 19, "disagree": 1, "too_close_to_tell": 1}, "mean_difference": 0.151, "mean_absolute_difference_as_percent_of_the_mean_size": 9.2, "mean_absolute_difference_in_changes_between_members_as_percent_of_their_mean_size": 7.4}, "r²SCAN-D4 against ωB97M-V": {"on_each_member's_sign": {"agree": 5, "disagree": 1, "too_close_to_tell": 1}, "on_each_pair's_order": {"agree": 19, "disagree": 2}, "mean_difference": 0.373, "mean_absolute_difference_as_percent_of_the_mean_size": 22.6, "mean_absolute_difference_in_changes_between_members_as_percent_of_their_mean_size": 21.2}, "B2GP-PLYP-D3(BJ) against ωB97M-V": {"on_each_member's_sign": {"agree": 5, "disagree": 1, "too_close_to_tell": 1}, "on_each_pair's_order": {"agree": 19, "disagree": 2}, "mean_difference": 0.18, "mean_absolute_difference_as_percent_of_the_mean_size": 12.8, "mean_absolute_difference_in_changes_between_members_as_percent_of_their_mean_size": 14.3}, "CCSD(T) against ωB97M-V": {"on_each_member's_sign": {"agree": 5, "disagree": 1, "too_close_to_tell": 1}, "on_each_pair's_order": {"agree": 19, "disagree": 2}, "mean_difference": 0.131, "mean_absolute_difference_as_percent_of_the_mean_size": 11.1, "mean_absolute_difference_in_changes_between_members_as_percent_of_their_mean_size": 13.5}}}]}